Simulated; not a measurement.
{"formula": "Gd2ThMg", "space_group": "P4/mmm", "property": "relaxed structure and formation energy", "method": {"name": "r²SCAN", "program": "our DFT code", "known_error": "On alloys and other crystals with few anions or none in our tests, it missed measured formation enthalpies by 0.05 eV per atom and volumes by 1.5% on average. Its competing phases and elements may have used any of our builds. Put on one zero, their energies agreed within 0.13 meV per atom in nine of ten, but about one magnetic run in fifty ended in another state."}, "notes": ["A learned potential took the relaxation's first steps, and DFT finished it. No distortion of lower symmetry was looked for, except any that an order of spins or orbitals brings, so the crystal may be unstable against one.", "The values with spin–orbit coupling rest on a further run, with no atom moved and the spins started along c. All the others leave it out. In our tests on ThN and ThTe, the coupling raised the formation energy by 0.01 eV per atom in our DFT code, but by 0.06 and 0.03 in VASP.", "The hull is built from a list of measured and predicted phases of these elements, in the same method. Most of those were relaxed by a learned potential and then loosely by DFT, which in a few left the potential's cell as it was.", "In our tests the cohesive energies of Th to Cm missed by up to 1 eV per atom.", "The states at the Fermi level are averaged over about 0.1 eV.", "The formation energy is relative to ferromagnetic hcp Gd, fcc Th and hcp Mg.", "Our list of phases has no other structure of this formula, so none was compared.", "Thorium has no stable isotope, so this crystal is radioactive.", "r²SCAN can choose the wrong magnetic order in a metal."], "caution": "Some of these results are doubtful; see the notes after them.", "values": {"formation_energy_eV_per_atom": -0.03, "energy_above_hull_meV_per_atom": 18, "cohesive_energy_eV_per_atom": 3.95, "band_gap_eV": 0.0, "states_at_fermi_level_per_eV_per_atom": 0.67, "unenhanced_sommerfeld_coefficient_mJ_per_K2_per_mol_of_atoms": 1.58, "density_g_per_cm3": 7.88, "volume_Å3_per_atom": 30.06, "magnetic_order": "antiferromagnetic", "kind_of_order_is_decided_in_this_method": true, "net_moment_μB_per_formula_unit": 0.0, "formation_energy_with_spin_orbit_eV_per_atom": -0.03, "band_gap_with_spin_orbit_eV": 0.0, "states_at_fermi_level_with_spin_orbit_per_eV_per_atom": 0.72, "dimensions_of_bonding": 3, "is_polar": false, "nearest_neighbours_Å": {"Gd–Mg": 3.37, "Gd–Th": 3.51}, "neighbours": {"Gd": "4 Mg at 3.37 Å, 4 Th at 3.51 Å and 4 Gd at 3.61 Å [cuboctahedron]", "Th": "8 Gd at 3.51 Å and 4 Th at 3.61 Å [cuboctahedron]", "Mg": "8 Gd at 3.37 Å and 4 Mg at 3.61 Å [cuboctahedron]"}, "lowest_mixture_of_other_formulas": [{"formula": "GdMg", "space_group": "P4/mmm", "share_of_atoms": 0.5, "formation_energy_eV_per_atom": -0.096, "structure_is_from": "the Materials Project"}, {"formula": "Gd", "share_of_atoms": 0.25}, {"formula": "Th", "share_of_atoms": 0.25}], "energy_above_that_mixture_meV_per_atom": 18}, "structure": {"cell": {"a": 3.61, "c": 9.227}, "sites": [["Gd", "2g", 0, 0, 0.2617], ["Th", "1c", 0.5, 0.5, 0], ["Mg", "1d", 0.5, 0.5, 0.5]], "relaxed_in": "r²SCAN", "before_relaxation": {"source": "a calculated one from the Alexandria database", "space_group": "P4/mmm", "cell": {"a": 3.597, "c": 9.309}, "sites": [["Gd", "2g", 0, 0, 0.2591], ["Th", "1c", 0.5, 0.5, 0], ["Mg", "1d", 0.5, 0.5, 0.5]]}}, "notes_on_the_results": {"notes": ["In its magnetic order, a distortion strains the crystal by up to 0.3%, which is averaged out in the structure that is given."]}, "run_times": {"relaxation_and_ground_state": ["The learned potential PET-OMat, first guess at the structure, which DFT may not use (4 atoms): 10 s on 4 vCPUs (AMD EPYC).", "Our DFT code, r²SCAN single point, 16 runs (spin-polarised): from 12 s (4 atoms, 100 k-points) to 60 s (8 atoms, 256 k-points, light settings) on 4 vCPUs (Intel Xeon), summing to 8.8 min.", "Our DFT code, r²SCAN single point, 2 runs (8 atoms, 1,024 k-points, spin-polarised): 54 to 74 s each on 16 vCPUs (Intel Xeon).", "Our DFT code, r²SCAN relaxation (4 atoms, 300 k-points, spin-polarised, 5 steps): 34 s on 4 vCPUs (Intel Xeon).", "Our DFT code, r²SCAN relaxation, 3 runs (spin-polarised, 5 steps): from 19 s (4 atoms, 1,620 k-points) to 27 s (8 atoms, 150 k-points) on 16 vCPUs, summing to 72 s.", "Our DFT code, r²SCAN single point with band energies (8 atoms, 1,024 k-points, bands at 176 k-points, spin-polarised): 70 s on 16 vCPUs (Intel Xeon).", "Our DFT code, r²SCAN single point with density of states (8 atoms, 72 k-points, 576-point k-mesh for the density of states, spin-polarised): 28 s on 16 vCPUs (Intel Xeon).", "Our DFT code, r²SCAN+SOC single point with density of states (8 atoms, 72 k-points, 576-point k-mesh for the density of states): 82 s on 16 vCPUs (Intel Xeon).", "Together these used 2.3 vCPU-hours."]}}